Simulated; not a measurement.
{"series": "CHCHCCHO* + O* → CHCHCCO* + OH*, on the clean faces of conductors", "what_changes": "the face", "about": "These values are gathered from the members' own records, and the series may have further members that aren't given here. A pair of members is compared in the methods that have both. The methods disagree on it if two put it in opposite orders, each by more than any stated margin, and it's otherwise too close to tell if one is within that margin. Signs are counted likewise. A percentage is null where the mean size is within the margin. Agreement between methods doesn't show that they're right.", "quantities": [{"quantity": "the reaction's energy, in eV", "methods_and_checks": ["Plane-wave PAW DFT. rev-vdW-DF2 made the structures and vibrations, from starts that learned potentials proposed, and r²SCAN+rVV10, optB88-vdW and RPBE are single points on those structures. optB88-vdW is close kin to rev-vdW-DF2, so their agreement shows little, and RPBE has no dispersion, so it binds large fragments too weakly. A star marks what is adsorbed. Each fragment is alone in its cell on a clean face, where a film that grows is crowded and rough. Energies are electronic, with no zero-point energy unless they say so. Against 9 binding energies of H, O and small molecules on Ru, Rh and Ir, derived from measurements, the mean absolute error was 0.33 eV (29% of the mean size) in rev-vdW-DF2, 0.49 (43%) in r²SCAN+rVV10, 0.33 (29%) in optB88-vdW and 0.29 (25%) in RPBE. In rev-vdW-DF2, all of them were too strong. RPBE's error is mostly that of NH₃ and two alkanes, which it binds too weakly or not at all. In rev-vdW-DF2, 7 differences between them of over 0.2 eV (0.61 on average) were 25% off, and 100% had the right sign. So rev-vdW-DF2 missed our pass mark (0.2 eV and 25%, with differences under 50% off and 85% right in sign). Trends between faces are barely tested. No measured case had a halogen, a precursor or a large ligand, or was on Mo or a compound."], "members": [{"member": "Cu(111)", "rev-vdW-DF2": -0.19, "r²SCAN+rVV10": -0.14, "optB88-vdW": -0.18, "RPBE": -0.35}, {"member": "Ir(100)", "rev-vdW-DF2": 0.04, "r²SCAN+rVV10": 0.15, "optB88-vdW": 0.06, "RPBE": -0.22}, {"member": "Ir(111)", "rev-vdW-DF2": 0.18, "r²SCAN+rVV10": 0.28, "optB88-vdW": 0.18, "RPBE": -0.03}, {"member": "Rh(100)", "rev-vdW-DF2": 0.15, "r²SCAN+rVV10": 0.28, "optB88-vdW": 0.16, "RPBE": -0.17}, {"member": "Ru(10-15)", "rev-vdW-DF2": 0.3, "r²SCAN+rVV10": 0.32, "optB88-vdW": 0.39, "RPBE": 0.24}], "agreement": {"margin": 0.05, "all methods but RPBE": {"on_each_member's_sign": {"agree": 4, "disagree": 0, "too_close_to_tell": 1}, "on_each_pair's_order": {"agree": 7, "disagree": 0, "too_close_to_tell": 3}}, "all methods": {"on_each_member's_sign": {"agree": 2, "disagree": 2, "too_close_to_tell": 1}, "on_each_pair's_order": {"agree": 6, "disagree": 0, "too_close_to_tell": 4}}, "r²SCAN+rVV10 against rev-vdW-DF2": {"on_each_member's_sign": {"agree": 4, "disagree": 0, "too_close_to_tell": 1}, "on_each_pair's_order": {"agree": 7, "disagree": 0, "too_close_to_tell": 3}, "mean_difference": 0.082, "mean_absolute_difference_as_percent_of_the_mean_size": 47.7, "mean_absolute_difference_in_changes_between_members_as_percent_of_their_mean_size": 25.0}, "optB88-vdW against rev-vdW-DF2": {"on_each_member's_sign": {"agree": 4, "disagree": 0, "too_close_to_tell": 1}, "on_each_pair's_order": {"agree": 9, "disagree": 0, "too_close_to_tell": 1}, "mean_difference": 0.026, "mean_absolute_difference_as_percent_of_the_mean_size": 15.1, "mean_absolute_difference_in_changes_between_members_as_percent_of_their_mean_size": 17.0}, "RPBE against rev-vdW-DF2": {"on_each_member's_sign": {"agree": 2, "disagree": 1, "too_close_to_tell": 2}, "on_each_pair's_order": {"agree": 8, "disagree": 0, "too_close_to_tell": 2}, "mean_difference": -0.202, "mean_absolute_difference_as_percent_of_the_mean_size": 117.4, "mean_absolute_difference_in_changes_between_members_as_percent_of_their_mean_size": 55.4}}}, {"quantity": "the barrier, as the rise from the reactants to the highest of them, the top and the products, in eV", "methods_and_checks": ["Plane-wave PAW DFT. rev-vdW-DF2 made the structures and vibrations, from starts that learned potentials proposed, and r²SCAN+rVV10, optB88-vdW and RPBE are single points on those structures. optB88-vdW is close kin to rev-vdW-DF2, so their agreement shows little, and RPBE has no dispersion, so it binds large fragments too weakly. A star marks what is adsorbed. Each fragment is alone in its cell on a clean face, where a film that grows is crowded and rough. Energies are electronic, with no zero-point energy unless they say so. Against 15 barriers of small molecules on Ru, Rh, Ir and NiAl, derived from measurements (three are those of functionals that match molecular beams, one of them RPBE), the mean absolute error was 0.41 eV (46% of the mean size) in rev-vdW-DF2, 0.50 (55%) in r²SCAN+rVV10, 0.35 (39%) in optB88-vdW and 0.16 (18%) in RPBE. On average rev-vdW-DF2 put the 7 from the gas 0.56 eV (77%) too low, the 5 splittings on the surface 0.29 eV (31%) too low and the 3 recombinations 0.28 eV (22%) too high. In rev-vdW-DF2, 29 differences between them of over 0.2 eV (0.87 on average) were 58% off, and 86% had the right sign. So rev-vdW-DF2 missed our pass mark (0.2 eV and 25%, with differences under 50% off and 85% right in sign). RPBE met it. Trends between faces are barely tested. No measured case had a halogen, a precursor or a large ligand, or was on Mo or a silicide."], "members": [{"member": "Cu(111)", "rev-vdW-DF2": 1.4, "r²SCAN+rVV10": 1.53, "optB88-vdW": 1.45, "RPBE": 1.49}, {"member": "Ir(100)", "rev-vdW-DF2": 1.47, "r²SCAN+rVV10": 1.73, "optB88-vdW": 1.46, "RPBE": 1.17}, {"member": "Ir(111)", "rev-vdW-DF2": 1.91, "r²SCAN+rVV10": 2.06, "optB88-vdW": 1.97, "RPBE": 1.97}, {"member": "Rh(100)", "rev-vdW-DF2": 1.55, "r²SCAN+rVV10": 1.73, "optB88-vdW": 1.58, "RPBE": 1.49}, {"member": "Ru(10-15)", "rev-vdW-DF2": 1.85, "r²SCAN+rVV10": 1.96, "optB88-vdW": 1.97, "RPBE": 1.93}], "agreement": {"margin": 0.05, "all methods but RPBE": {"on_each_member's_sign": {"agree": 5, "disagree": 0}, "on_each_pair's_order": {"agree": 7, "disagree": 0, "too_close_to_tell": 3}}, "all methods": {"on_each_member's_sign": {"agree": 5, "disagree": 0}, "on_each_pair's_order": {"agree": 6, "disagree": 1, "too_close_to_tell": 3}}, "r²SCAN+rVV10 against rev-vdW-DF2": {"on_each_member's_sign": {"agree": 5, "disagree": 0}, "on_each_pair's_order": {"agree": 9, "disagree": 0, "too_close_to_tell": 1}, "mean_difference": 0.166, "mean_absolute_difference_as_percent_of_the_mean_size": 10.1, "mean_absolute_difference_in_changes_between_members_as_percent_of_their_mean_size": 25.0}, "optB88-vdW against rev-vdW-DF2": {"on_each_member's_sign": {"agree": 5, "disagree": 0}, "on_each_pair's_order": {"agree": 8, "disagree": 0, "too_close_to_tell": 2}, "mean_difference": 0.05, "mean_absolute_difference_as_percent_of_the_mean_size": 3.3, "mean_absolute_difference_in_changes_between_members_as_percent_of_their_mean_size": 20.7}, "RPBE against rev-vdW-DF2": {"on_each_member's_sign": {"agree": 5, "disagree": 0}, "on_each_pair's_order": {"agree": 7, "disagree": 1, "too_close_to_tell": 2}, "mean_difference": -0.026, "mean_absolute_difference_as_percent_of_the_mean_size": 7.2, "mean_absolute_difference_in_changes_between_members_as_percent_of_their_mean_size": 65.7}}}]}